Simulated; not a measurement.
{"formula": "BaCuF5", "space_group": "Imma", "property": "refractive index and optical absorption", "method": {"name": "r²SCAN by independent particles, moved to HSE06's gap, without excitons, local fields, phonons or spin–orbit coupling", "program": "dft", "known_error": "We have no test on magnets, and in our tests on 54 other crystals with direct gaps over 1.2 eV, it missed the refractive index measured below the gap by 3% on average."}, "notes": ["The onsets share the error of HSE06's gap. In our tests on 44 magnetic insulators of 3d metals, HSE06 missed the measured gap, mostly an edge of absorption, by 0.7 eV on average, and was usually too wide.", "Coordinates of k are in the reciprocal axes of the conventional cell.", "The remaining notes are on the crystal's structure and ground state.", "r²SCAN can choose the wrong magnetic order, or give one to a crystal that really has none."], "caution": "Some of these results are doubtful; see the notes after them.", "structure": {"cell": {"a": 7.636, "b": 7.498, "c": 7.449}, "sites": [["Ba", "4e", 0, 0.25, 0.4646], ["Cu", "4a", 0, 0, 0], ["F", "4e", 0, 0.25, 0.0639], ["F", "8f", 0.245, 0, 0], ["F", "8h", 0, 0.0433, 0.7535]], "relaxed_in": "r²SCAN", "starting_structure": "a calculated one from the Alexandria database"}, "values": {"refractive_index_at_long_wavelengths": 1.65, "electronic_permittivity": 2.73, "refractive_index_at_589_nm": 1.7, "refractive_index_at_589_nm_by_polarisation": {"along a": 1.65, "along b": 1.79, "along c": 1.66}, "birefringence_at_long_wavelengths": 0.106, "birefringence_at_589_nm": 0.14, "abbe_number": 16, "onset_of_direct_absorption_at_1_per_μm_eV": 4.03, "onset_above_band_gap_eV": 0.55, "onset_of_direct_absorption_at_10_per_μm_eV": 4.09, "direct_absorption_at_589_nm_per_μm": 0, "efficiency_of_an_ideal_solar_cell_0.5_μm_thick_by_direct_absorption_percent": 0.4}, "ground_state": {"method": "r²SCAN", "program": "dft", "energy_above_hull_meV_per_atom": 48, "magnetic_order": "antiferromagnetic"}, "notes_on_the_results": {"notes": ["Every transition is moved up by 2.05 eV, which makes the least direct gap 3.52 eV, as in HSE06. The band gap in HSE06 is 3.48 eV, and without phonons nothing is absorbed between the two.", "The transition across r²SCAN's least direct gap, at a point near k = (0.5, 0.5, 0.5), is forbidden or nearly so: its Kane energy 2|p|²/m is under 0.01 eV. No transition at that point up to 3.0 eV higher has a mean Kane energy of 1 eV.", "Direct absorption that is under 1 per μm, but can still matter in a thick piece, begins at the least direct gap of 3.52 eV.", "Some polarisation reaches 1 per μm at 3.60 eV, but from 3.77 to 4.02 eV none does, and only at 4.08 eV do they all. By axis, it is first reached at 3.65 eV along a, 4.02 eV along b and 3.60 eV along c. In between, the strongest absorption falls back to 0.06 per μm, at 3.92 eV.", "Up to 11 eV, the mean ε₂, smoothed by 0.1 eV, has 6 peaks, of which the lowest in energy and the most prominent are 3.7 at 4.3 eV, 2.3 at 5.1 eV, 2.4 at 5.7 eV and 2.3 at 6.9 eV.", "The shift exceeds the gap that it corrects, so the strength of the absorption near the edge is uncertain. Where that absorption is strong, the index is uncertain too, even at long wavelengths. In a magnet one shift for all transitions is crude, and those within an ion's own shell, which colour many such crystals, are missing.", "A weaker band lies below the main absorption, and the onset at 1 per μm may be either's.", "The remaining notes are on the crystal's structure and ground state.", "Another structure of this formula, one built by analogy with a form of CuMgF₅, in space group P-1, lies 24 meV per atom below the crystal.", "Without a U, the gap in r²SCAN of a compound with moments on an open d shell can be several times too narrow."]}, "run_times": {"this_property": ["HSE06 single point (14 atoms, 32 k-points, spin-polarised): 27 s on 16 vCPUs (AMD EPYC).", "r²SCAN single point with independent-particle optics (14 atoms, 192 k-points, 48-point k-mesh for the optics, 119 bands, k·p interpolation between the k-points, spin-polarised): 36 s on 16 vCPUs (AMD EPYC).", "r²SCAN single point with independent-particle optics (14 atoms, 192 k-points, 1 k-point for the optics, 29 empty bands, spin-polarised): 29 s on 16 vCPUs (AMD EPYC).", "Together these used 25 vCPU-minutes."]}}